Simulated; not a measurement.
{"formula": "Cu2GaAlSe4", "space_group": "I-42m", "property": "point defect", "of": {"defect": "Al vacancy"}, "method": {"name": "HSE06 supercell at one k-point, with the atoms held where r²SCAN left them after a search in PBEsol, and corrected for its size", "program": "VASP 6.6.1, with our DFT code for the band gap and the permittivities, and pydefect 0.10.1 for the correction"}, "notes": ["Charges from +1 to −3 were calculated, in a supercell of 48 atoms whose images lie 10.4 Å apart. There, at one mean-value k-point, away from Γ, VASP relaxed 21 defect structures with PBEsol, and then, with r²SCAN, the best at each charge that the defect held. A relaxation stops, often at its first step in the second functional, once it is predicted to gain under 4 meV more in the first or 8 meV in the second, and that gain is counted. One that runs out of steps may have up to 50 meV left. The size correction (after Kumagai and Oba) uses a static permittivity of 9.9 to 10.7 by axis.", "The remaining notes are on the crystal's structure and ground state.", "r²SCAN puts Cu's and Ag's filled d levels too high, so such a compound's gap is typically 0.6 to 1.1 eV too narrow, and can close."], "caution": "Some of these results are doubtful; see the notes after them.", "values": {"host_band_gap_eV": 1.37}, "structure": {"cell": {"a": 5.542, "c": 11.294}, "sites": [["Cu", "4d", 0, 0.5, 0.25], ["Ga", "2a", 0, 0, 0], ["Al", "2b", 0, 0, 0.5], ["Se", "8i", 0.2481, 0.2481, 0.3728]], "relaxed_in": "r²SCAN", "starting_structure": "a calculated one from the Alexandria database"}, "ground_state": {"method": "r²SCAN", "program": "our DFT code", "energy_above_hull_meV_per_atom": 13, "magnetic_order": "none"}, "notes_on_the_results": {"notes": ["VASP then ran HSE06 on four of the defect's structures and on the perfect cell, with the atoms held. Those are the states that were stable in r²SCAN or might become so, and the hybrid hasn't tested any other charge. The valence-band top is the perfect cell's highest level, moved by r²SCAN's step from its k-point to the true top, and the gap of 1.4 eV is HSE06's by our DFT code.", "A carrier is widely spread in the hybrid. In so small a cell its exchange with itself and the size correction then make its level too deep, so that isn't settled. In our tests such acceptors came out 0.15 to 0.35 eV deeper than measured.", "As the Fermi level rises through the gap, the defect's charge goes from 0 to −1, then −2, then −3. (0/−1) isn't settled, and came out 0.34 eV above the valence-band top and 1.03 eV below the conduction-band bottom. (−1/−2) lies 0.53 eV above the valence-band top and 0.84 eV below the conduction-band bottom. (−2/−3) lies 1.08 eV above the valence-band top and 0.28 eV below the conduction-band bottom. No positive state was found to be stable in the gap.", "Counting from the valence-band top, the study from r²SCAN's energies, in the same gap, has (0/−1) shallow, about 0.077 eV from the valence-band top by a hydrogen-like model; (−1/−2) at 0.93 eV. Not all of that study's levels are settled.", "At a charge of −3, its 4 nearest Se (at first 2.42 Å away) move about 0.05 Å inwards. At a charge of −2, with one unpaired electron, its 4 nearest Se (at first 2.42 Å away) move about 0.1 Å inwards. At a charge of −1, its 4 nearest Se (at first 2.42 Å away) move about 0.1 Å inwards. At a charge of 0, with one unpaired electron, its 4 nearest Se (at first 2.42 Å away) move about 0.1 Å inwards.", "At a charge of 0 a carrier has a wide orbital, which in so small a cell gains up to 0.13 eV too much by exchange with itself, so it may be bound that much less.", "At a charge of −1 or above, the vacancy's holes can bond the anions around it in many ways. So further starting structures brought those anions together, or moved one towards the empty site. The most promising new structures, if any, were also relaxed in r²SCAN, and count where it finds them clearly lower. A still lower one isn't ruled out. That near the conduction-band bottom, and at so high a charge, (−2/−3) may not lie in the gap at all, given the error of the correction for the cell's size.", "The remaining notes are on the crystal's structure and ground state.", "Another structure of this formula, one from the Materials Project in space group I-4, lies 12 meV per atom below the crystal."], "on_the_method": {"known_error": "This sort of defect wasn't checked systematically, but donors' levels deeper than 0.1 eV were 0.3 eV from measured ones on average, and anion vacancies' 0.5 eV."}}, "run_times": {"this_property": ["Our DFT code, r²SCAN single point (8 atoms, 75 k-points): 7 s on 4 vCPUs (AMD EPYC).", "Our DFT code, HSE06 single point with band energies (8 atoms, 5×5×5 k-mesh, bands at 1 k-point): 75 s on 16 vCPUs (AMD EPYC).", "Our DFT code, r²SCAN single point with band energies (8 atoms, 147 k-points, bands at 4 k-points): 8 s on 4 vCPUs (AMD EPYC).", "Our DFT code, r²SCAN DFPT Γ-point phonons, permittivity and Born charges with their ground state (8 atoms, 245 k-points, further k-points of its own for the field's response): 2.5 min on 16 vCPUs (Intel Xeon).", "pydefect, finite-size charge corrections, 25 runs: 2 to 3 s each on 4 vCPUs (AMD EPYC), summing to 64 s.", "Its runs, timed or not, include those on the perfect crystal, and the semilocal search for the defect's structures."]}}